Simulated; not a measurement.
{"formula": "Pt3Ga", "space_group": "I4/mcm", "property": "Raman spectrum", "method": {"name": "harmonic modes at Γ, from force constants by perturbation theory in r²SCAN", "program": "The DFT code, with our own scripts for the modes and their symmetries", "known_error": "In our tests on 8 metals, half of 23 measured Raman lines were met within 2.1%, but three were 13 to 15% off."}, "notes": ["The lines' areas aren't calculated.", "The k-points can move a metal's low modes far: in our tests a denser mesh raised one by half in one metal, and made a large imaginary one real in another.", "Wavevectors q are in the reciprocal axes of the conventional cell.", "The values leave out spin–orbit coupling.", "The remaining notes are on the crystal's structure and ground state.", "A measured crystal that otherwise matches it is reported with a distortion to a lower symmetry, which the calculated one lacks."], "caution": "Some of these results are doubtful; see the notes after them.", "values": {"lines_allowed_by_symmetry": 7, "strongest_line_cm-1": null, "strongest_line_percent_of_area": null, "strongest_line_efficiency_1e-9_per_cm_per_sr": null, "total_efficiency_1e-9_per_cm_per_sr": null, "lines": [{"frequency_cm-1": 51, "symmetry": "Eg", "kinetic_energy_and_motion": "Pt 92%"}, {"frequency_cm-1": 61, "symmetry": "A1g", "kinetic_energy_and_motion": "Pt 100%"}, {"frequency_cm-1": 93, "symmetry": "Eg", "kinetic_energy_and_motion": "Ga 51%, Pt 49%"}, {"frequency_cm-1": 98, "symmetry": "B1g", "kinetic_energy_and_motion": "Pt 100%"}, {"frequency_cm-1": 119, "symmetry": "B2g", "kinetic_energy_and_motion": "Pt 64%, Ga 36%"}, {"frequency_cm-1": 187, "symmetry": "Eg", "kinetic_energy_and_motion": "Pt 58%, Ga 42%"}, {"frequency_cm-1": 226, "symmetry": "B2g", "kinetic_energy_and_motion": "Ga 64%, Pt 36%"}], "optical_modes_by_where_symmetry_allows_them": {"Raman": "A1g + B1g + 2B2g + 3Eg", "infrared": "2A2u + 3Eu", "neither Raman nor infrared": "2A2g + B1u"}}, "structure": {"cell": {"a": 5.495, "c": 7.935}, "sites": [["Pt", "4a", 0, 0, 0.25], ["Pt", "8h", 0.2063, 0.7063, 0], ["Ga", "4b", 0, 0.5, 0.25]], "relaxed_in": "r²SCAN", "starting_structure": "a calculated one from the Materials Project"}, "ground_state": {"method": "r²SCAN", "program": "dft", "energy_above_hull_meV_per_atom": 0, "magnetic_order": "none"}, "notes_on_the_results": {"notes": ["In r²SCAN the crystal has no gap, so any laser would be in resonance.", "Its harmonic spectrum, by frozen waves, has a mode of 30i cm⁻¹ at the zone-boundary point q = (0, 0, 1), so the crystal may distort at 0 K, and all of this is for the undistorted structure."]}, "run_times": {"this_property": ["r²SCAN DFPT Γ-point phonons with their ground state (8 atoms, 9×9×9 k-mesh): 13 min on 16 vCPUs (AMD EPYC)."]}}